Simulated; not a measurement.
{"material": "amorphous SiO₂/largely crystalline HfO₂ with an oxide layer of 75% Ta and 25% B", "family": "dipole layers between amorphous silica and largely crystalline hafnia", "design": {"dopant": "Ta", "codopant": "B", "share": 25}, "added_cations_1e14_per_cm2": {"B": 1.81, "Ta": 5.44}, "method": "Learned potentials made this structure. NEP89 quenched the two films, and PET-MAD relaxed them, and then, with every mass set to 25 u, melted the middle of the stack at 5000 K, held it at 3200 K for 4.5 ps, cooled it to 1400 K in 9 ps and then to 100 K, and relaxed it. r²SCAN at 500 eV (PAW, Γ point, dipole correction) then relaxed it for up to 12 steps, towards 0.12 eV/Å. Atoms tagged 0 stayed where the potentials put them, and those tagged 2 moved as one body. The undoped stacks' and crystalline oxides' values were calculated beforehand in the DFT code, with the same PAW files. A threshold shift is the vacuum step of a blank, which is the same stack with a layer of HfO₂, less this stack's.", "check_against_measurements": "This method missed its check: for six elements, differences between mean shifts were 0.32 V off, where 0.25 was allowed and predicting no change gives 0.44. That supports a large change's direction, and not its size. The other quantities are unchecked.", "limits": "There is no silicon channel, gate metal or fixed charge, and the layer was put at the interface by hand. The potentials have no explicit long-range electrostatics. PET-MAD's energies favour large dipoles more than r²SCAN's do, so it probably exaggerates differences between layers. The slab's free faces can set its gap. The melt's height is fixed by an assumed volume for each oxide, which the added thickness mostly repeats.", "note": "This is one small glass. Its step scatters from glass to glass by 0.6 to 1.2 V, depending on the layer, so only the mean of many is a prediction. A state's shares are as the DFT code divides it among the atoms, and another division would give other shares.", "zero_of_the_shifts": "The blank only adds HfO₂ to HfO₂, which should shift nothing, yet its vacuum step lies 0.26 ± 0.05 V from that of the stack with no layer, for an unknown cause. So the zero of these shifts is unsure by about that much, and those from the blank were mostly more negative than the measured ones. This layer's mean shift is negative from the blank and positive from the stack with no layer, so the calculation doesn't show which way it moves a threshold.", "threshold_shift_of_all_cells_V": {"mean": -0.189, "standard_error": 0.071, "cells": 127, "mean_from_the_stack_with_no_layer": 0.075}, "r2SCAN": {"vacuum_step_hafnia_less_silica_eV": -0.388, "slab_gap_eV": 3.293, "highest_filled_state_shares": {"O": 0.95, "Si": 0.0, "Hf": 0.05, "B": 0.0, "Ta": 0.0}, "lowest_empty_state_shares": {"O": 0.36, "Si": 0.01, "Hf": 0.04, "B": 0.0, "Ta": 0.59}, "threshold_shift_V": -1.162, "largest_force_left_eV_per_angstrom": 0.119, "dopants": {"B": {"effective_coordination_number": 3.0, "oxygen_bond_angstrom": 1.368, "share_of_its_oxygens_on_Si": 0.67, "share_of_its_oxygens_on_Hf": 0.0}, "Ta": {"effective_coordination_number": 4.59, "oxygen_bond_angstrom": 1.906, "share_of_its_oxygens_on_Si": 0.24, "share_of_its_oxygens_on_Hf": 0.6}}, "Si_O_Si_bridges": 43, "oxygens_on_one_Si": 10, "O_O_bonds": 0}, "structure_from_the_learned_potentials": {"cell_angstrom": [10.5, 10.5, 30.0], "elements": "O O Si O O O O O O O Si O O O Si Si O O Si Si O O Si Si O O Si O Si Si O Si Si Si Si Si O Si Si O Si O Si O O O O O Si O O O O O O Si O O O O O O O Si O O Si O O O O O Hf O O Hf O O O O O Hf Hf Hf O Hf O O O O Hf O O O Hf O O Hf Hf O O O O O O O Hf O O O Hf Hf Hf O O O O O O O O Hf O O O Hf Hf Hf O Hf O Hf O O Hf O O O O Hf Hf Hf O O B Ta Ta O O O O O O O O Ta O O O O O Ta Ta O B O Ta O O O", "tags": "01011101001011010000100101111100011100000000010100001111011111011111100021121221221111222221221111221121121221112112212122112112122221121122122111111111111111111111111111", "positions_angstrom": [[8.918, 8.432, 8.612], [3.306, 0.592, 12.203], [9.775, 1.052, 7.378], [7.942, 0.499, 10.855], [0.131, 7.218, 10.23], [5.489, 10.171, 10.89], [4.837, 8.443, 8.21], [10.379, 7.257, 12.985], [6.283, 1.078, 8.826], [0.777, 1.049, 6.791], [4.628, 7.569, 13.41], [5.702, 6.305, 5.782], [0.496, 9.729, 10.21], [4.87, 6.638, 10.199], [7.134, 6.383, 6.654], [8.308, 9.947, 12.032], [3.78, 4.45, 5.527], [2.109, 9.531, 5.666], [1.842, 8.138, 6.507], [5.511, 2.351, 8.18], [5.47, 8.376, 14.539], [2.535, 3.349, 7.48], [4.111, 5.93, 6.177], [8.33, 4.417, 10.753], [6.579, 3.515, 7.957], [7.032, 9.886, 13.043], [0.673, 0.861, 10.006], [4.156, 4.687, 11.833], [6.978, 8.966, 14.375], [9.827, 8.584, 9.981], [4.159, 5.885, 7.801], [8.142, 3.76, 7.679], [2.794, 3.078, 9.049], [0.102, 1.122, 12.946], [2.519, 4.547, 11.748], [0.171, 6.415, 11.626], [8.94, 2.442, 7.079], [2.239, 0.499, 6.364], [9.228, 8.556, 7.021], [8.087, 7.658, 6.252], [5.133, 6.892, 8.644], [8.111, 5.044, 6.654], [3.501, 2.99, 6.216], [4.367, 2.756, 9.249], [4.866, 2.257, 6.706], [0.403, 1.563, 11.438], [2.849, 6.98, 5.858], [8.209, 3.113, 11.718], [3.508, 9.333, 8.539], [3.264, 0.193, 7.645], [6.653, 6.576, 8.196], [2.259, 8.384, 8.076], [8.726, 8.641, 11.196], [1.706, 5.938, 11.796], [1.883, 3.738, 13.03], [4.011, 9.869, 11.424], [0.204, 7.961, 6.564], [2.274, 4.068, 10.199], [6.072, 2.135, 11.463], [5.655, 6.573, 12.684], [3.94, 8.586, 12.383], [9.524, 10.439, 12.977], [8.663, 4.085, 9.19], [6.436, 0.894, 10.456], [3.203, 9.603, 10.077], [9.525, 5.259, 11.447], [5.39, 5.654, 11.378], [1.946, 1.672, 9.414], [10.089, 2.391, 13.821], [9.102, 10.183, 6.769], [2.8, 1.732, 5.433], [9.939, 0.973, 8.998], [10.452, 7.92, 24.14], [5.189, 4.772, 20.89], [4.787, 0.836, 17.171], [6.952, 2.672, 24.142], [1.818, 6.299, 16.726], [1.705, 3.965, 24.514], [3.452, 1.197, 22.753], [1.662, 2.562, 20.888], [10.45, 9.171, 22.556], [3.452, 2.671, 24.14], [6.732, 6.601, 17.287], [9.965, 7.128, 19.859], [7.144, 5.628, 18.867], [1.331, 4.486, 17.569], [8.702, 1.526, 24.567], [3.452, 6.448, 22.755], [6.953, 6.447, 22.754], [8.7, 9.215, 24.514], [8.702, 5.334, 23.042], [8.923, 5.255, 20.932], [10.453, 6.449, 22.751], [1.701, 1.524, 24.565], [0.97, 9.682, 17.264], [8.384, 7.993, 20.599], [1.768, 5.052, 20.946], [0.072, 3.895, 20.437], [3.452, 7.921, 24.142], [5.202, 1.525, 24.566], [1.927, 10.389, 21.017], [0.095, 0.474, 18.811], [10.452, 1.198, 22.754], [4.931, 3.18, 15.993], [3.473, 6.806, 14.257], [5.203, 6.775, 24.566], [9.409, 1.935, 17.934], [6.951, 9.17, 22.558], [10.451, 3.922, 22.56], [8.431, 7.381, 16.483], [6.475, 8.549, 20.428], [5.644, 1.111, 18.969], [6.953, 7.92, 24.141], [6.854, 8.448, 18.359], [6.273, 2.876, 19.168], [5.198, 3.965, 24.515], [8.699, 3.967, 24.516], [7.786, 2.48, 16.575], [6.952, 1.198, 22.754], [9.668, 0.144, 16.622], [8.704, 6.774, 24.567], [5.202, 0.084, 23.041], [4.762, 6.896, 17.024], [5.658, 10.393, 20.595], [3.452, 3.921, 22.556], [3.378, 3.832, 20.432], [7.118, 4.245, 20.272], [1.701, 0.085, 23.039], [3.828, 1.888, 19.588], [5.202, 5.335, 23.042], [5.201, 9.215, 24.515], [8.701, 0.086, 23.041], [6.952, 3.92, 22.558], [2.292, 3.458, 15.757], [1.872, 1.146, 19.48], [1.7, 9.215, 24.512], [2.435, 9.545, 18.745], [0.677, 2.871, 18.681], [3.452, 9.169, 22.557], [10.452, 2.671, 24.142], [2.851, 8.641, 20.489], [1.701, 5.335, 23.042], [1.701, 6.774, 24.567], [7.291, 9.698, 15.765], [2.789, 0.745, 13.447], [6.689, 3.4, 15.464], [0.689, 3.669, 14.668], [6.812, 5.046, 10.909], [2.672, 9.009, 16.187], [0.031, 5.391, 18.852], [6.784, 2.935, 13.609], [4.694, 7.763, 20.376], [7.726, 0.409, 18.398], [2.05, 1.084, 17.12], [3.636, 1.012, 14.497], [8.35, 9.418, 17.352], [8.83, 2.927, 19.681], [6.963, 5.181, 15.79], [8.04, 7.804, 14.02], [1.226, 7.618, 20.471], [10.356, 3.286, 16.387], [3.534, 1.789, 16.186], [9.686, 7.203, 14.78], [9.945, 8.488, 18.24], [7.018, 2.727, 12.268], [2.988, 4.321, 18.531], [3.217, 7.28, 16.084], [10.394, 5.368, 14.797], [0.21, 8.451, 15.563], [1.462, 0.659, 13.723]]}, "structure_after_r2SCAN": {"cell_angstrom": [10.5, 10.5, 30.0], "elements": "O O Si O O O O O O O Si O O O Si Si O O Si Si O O Si Si O O Si O Si Si O Si Si Si Si Si O Si Si O Si O Si O O O O O Si O O O O O O Si O O O O O O O Si O O Si O O O O O Hf O O Hf O O O O O Hf Hf Hf O Hf O O O O Hf O O O Hf O O Hf Hf O O O O O O O Hf O O O Hf Hf Hf O O O O O O O O Hf O O O Hf Hf Hf O Hf O Hf O O Hf O O O O Hf Hf Hf O O B Ta Ta O O O O O O O O Ta O O O O O Ta Ta O B O Ta O O O", "tags": "01011101001011010000100101111100011100000000010100001111011111011111100021121221221111222221221111221121121221112112212122112112122221121122122111111111111111111111111111", "positions_angstrom": [[8.918, 8.432, 8.612], [3.328, 0.573, 12.173], [9.775, 1.052, 7.378], [7.999, 0.473, 10.868], [0.207, 7.204, 10.178], [5.553, 10.165, 10.916], [4.837, 8.443, 8.21], [10.515, 7.239, 12.93], [6.283, 1.078, 8.826], [0.777, 1.049, 6.791], [4.796, 7.565, 13.408], [5.702, 6.305, 5.782], [0.544, 9.721, 10.151], [4.908, 6.644, 10.198], [7.134, 6.383, 6.654], [8.418, 9.933, 12.044], [3.78, 4.45, 5.527], [2.109, 9.531, 5.666], [1.842, 8.138, 6.507], [5.511, 2.351, 8.18], [5.66, 8.324, 14.56], [2.535, 3.349, 7.48], [4.111, 5.93, 6.177], [8.402, 4.421, 10.755], [6.579, 3.515, 7.957], [7.19, 9.807, 13.092], [0.694, 0.857, 9.987], [4.266, 4.696, 11.807], [7.202, 8.852, 14.405], [9.881, 8.564, 9.958], [4.159, 5.885, 7.801], [8.142, 3.76, 7.679], [2.794, 3.078, 9.049], [0.202, 1.156, 12.954], [2.633, 4.54, 11.738], [0.279, 6.398, 11.577], [8.94, 2.442, 7.079], [2.239, 0.499, 6.364], [9.228, 8.556, 7.021], [8.087, 7.658, 6.252], [5.133, 6.892, 8.644], [8.111, 5.044, 6.654], [3.501, 2.99, 6.216], [4.367, 2.756, 9.249], [4.866, 2.257, 6.706], [0.475, 1.547, 11.427], [2.849, 6.98, 5.858], [8.307, 3.111, 11.702], [3.508, 9.333, 8.539], [3.264, 0.193, 7.645], [6.653, 6.576, 8.196], [2.259, 8.384, 8.076], [8.821, 8.626, 11.199], [1.812, 5.924, 11.769], [2.065, 3.68, 12.998], [4.074, 9.85, 11.437], [0.204, 7.961, 6.564], [2.318, 4.075, 10.196], [6.168, 2.14, 11.451], [5.818, 6.619, 12.618], [4.047, 8.596, 12.436], [9.653, 10.444, 12.966], [8.663, 4.085, 9.19], [6.494, 0.882, 10.46], [3.261, 9.571, 10.09], [9.627, 5.25, 11.405], [5.486, 5.671, 11.358], [1.954, 1.673, 9.385], [10.185, 2.44, 13.797], [9.102, 10.183, 6.769], [2.8, 1.732, 5.433], [9.939, 0.973, 8.998], [10.951, 7.702, 24.102], [5.671, 4.568, 20.859], [5.194, 0.673, 17.063], [7.45, 2.454, 24.105], [2.232, 6.181, 16.769], [2.203, 3.747, 24.476], [3.95, 0.979, 22.715], [2.134, 2.37, 20.848], [10.949, 8.953, 22.519], [3.95, 2.453, 24.103], [7.119, 6.427, 17.304], [10.445, 6.941, 19.836], [7.582, 5.41, 18.833], [1.81, 4.319, 17.55], [9.201, 1.308, 24.529], [3.95, 6.23, 22.717], [7.452, 6.229, 22.716], [9.199, 8.997, 24.477], [9.201, 5.117, 23.004], [9.408, 5.066, 20.896], [10.951, 6.231, 22.713], [2.199, 1.306, 24.527], [1.356, 9.518, 17.242], [8.845, 7.793, 20.528], [2.261, 4.846, 20.896], [0.551, 3.71, 20.405], [3.951, 7.703, 24.104], [5.7, 1.307, 24.528], [2.434, 10.194, 20.975], [0.515, 0.312, 18.793], [10.95, 0.98, 22.716], [5.271, 3.077, 16.03], [3.712, 6.694, 14.235], [5.701, 6.557, 24.529], [9.829, 1.777, 17.909], [7.45, 8.952, 22.52], [10.95, 3.704, 22.522], [8.798, 7.238, 16.478], [6.938, 8.356, 20.423], [6.069, 0.902, 18.896], [7.452, 7.702, 24.104], [7.275, 8.278, 18.348], [6.733, 2.63, 19.208], [5.696, 3.748, 24.477], [9.197, 3.749, 24.479], [8.139, 2.308, 16.57], [7.451, 0.98, 22.717], [10.055, 0.001, 16.604], [9.203, 6.556, 24.529], [5.7, -0.134, 23.004], [5.172, 6.769, 16.996], [6.1, 10.201, 20.541], [3.95, 3.703, 22.519], [3.861, 3.629, 20.396], [7.592, 4.038, 20.258], [2.199, -0.133, 23.001], [4.265, 1.701, 19.489], [5.7, 5.117, 23.004], [5.7, 8.997, 24.477], [9.199, -0.132, 23.004], [7.45, 3.702, 22.521], [2.601, 3.321, 15.716], [2.314, 0.956, 19.45], [2.198, 8.997, 24.475], [2.858, 9.344, 18.686], [1.133, 2.701, 18.636], [3.951, 8.951, 22.52], [10.951, 2.453, 24.105], [3.338, 8.457, 20.43], [2.2, 5.117, 23.004], [2.199, 6.557, 24.529], [7.614, 9.554, 15.786], [2.909, 0.755, 13.45], [7.033, 3.248, 15.486], [0.94, 3.569, 14.676], [6.893, 5.049, 10.892], [3.027, 8.877, 16.131], [0.506, 5.217, 18.836], [6.983, 2.773, 13.625], [5.176, 7.552, 20.328], [8.14, 0.237, 18.379], [2.445, 0.934, 17.105], [3.832, 0.917, 14.45], [8.75, 9.248, 17.325], [9.29, 2.753, 19.653], [7.346, 5.026, 15.79], [8.233, 7.672, 14.042], [1.728, 7.421, 20.418], [10.67, 3.162, 16.388], [3.898, 1.657, 16.169], [9.945, 7.105, 14.761], [10.371, 8.318, 18.204], [7.144, 2.674, 12.273], [3.465, 4.14, 18.486], [3.605, 7.16, 16.08], [10.72, 5.299, 14.797], [0.519, 8.331, 15.506], [1.58, 0.782, 13.77]]}, "run_times": ["melt and quench of 2 cells with the learned potential PET-MAD, 64 runs (170 atoms): 2,229 to 7,857 s each on 4 vCPUs (AMD EPYC, Intel Xeon).", "r²SCAN relaxation, 128 runs (170 atoms): 117 to 1,176 s each on 16 vCPUs (AMD EPYC, Intel Xeon).", "HSE06 single point, 4 runs (170 atoms): 427 to 1,407 s each on 16 vCPUs (AMD EPYC, Intel Xeon)."]}